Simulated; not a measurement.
{"formula": "Ba8Ge2P", "space_group": "C2/m", "property": "orbital make-up of the electronic states", "method": {"name": "r²SCAN, with Löwdin's projections of the states", "program": "our DFT code", "known_error": "In our tests on 61 crystals, our DFT code and VASP agreed within 0.05 eV on a centre and 1 point on a share nine times in ten, but another choice of orbitals often changes a share by 10 to 60% of itself, and typically moves a centre by 0.1 eV, or by 0.3 for an early metal's d and 0.7 for a metal's p."}, "notes": ["Our DFT code projects the states on free atoms' orbitals, made orthogonal by Löwdin's method, and our own script averages over energy, so counts and shares are approximate.", "A shell's centre is the mean energy of the middle 80% of its filled states, over all its element's atoms, and its marks are the means around their 10% and 90% points. Its count includes its share of the bonds, so a formally empty shell has one too.", "Energies are from the Fermi level, and states are counted down to −17 eV. A shell may have gaps between its marks, so its centre is a mean and needn't be a level. Weight in a distant band can pull a mark far out, and the centre too.", "Densities of states are of both spins, and are converged to about 5%, except beside narrow peaks and in dips. Those at the Fermi level are averaged over about 0.1 eV, so beside a steep edge they take in its tail.", "The rest of the states lies in shells that aren't named, such as most elements' outer s, or in no orbital, as between the atoms. Most metals' empty p shells aren't projected on, so their neighbours' counts and shares take in part of that weight.", "The empty d shell of Ba is projected on for the shares, and not for the counts.", "The d shell of Ba is wide enough to take in part of the neighbours' states, so its weight at the Fermi level can be too high.", "These states are calculated without spin–orbit coupling, which would split Ba 5p."], "caution": "The crystal's structure or ground state is in some doubt; see the notes after the results.", "structure": {"cell": {"a": 23.049, "b": 5.385, "c": 7.708, "beta": 104.3}, "sites": [["Ba", "4i", 0.0894, 0, 0.4164], ["Ba", "4i", 0.1679, 0, 0.9816], ["Ba", "4i", 0.2744, 0, 0.6655], ["Ba", "4i", 0.4572, 0, 0.1739], ["Ge", "4i", 0.3175, 0, 0.2686], ["P", "2a", 0, 0, 0]], "relaxed_in": "r²SCAN", "starting_structure": "a calculated one from the Alexandria database"}, "values": {"filled_shells": {"Ba 5p": {"electrons_per_atom": 6.0, "centre_eV": -14.45, "lower_mark_eV": -14.9, "upper_mark_eV": -14.1}, "Ge 4s": {"electrons_per_atom": 1.8, "centre_eV": -7.37, "lower_mark_eV": -7.5, "upper_mark_eV": -7.2}, "Ge 4p": {"electrons_per_atom": 4.3, "centre_eV": -1.2, "lower_mark_eV": -2.1, "upper_mark_eV": -0.6}, "P 3p": {"electrons_per_atom": 4.9, "centre_eV": -2.15, "lower_mark_eV": -2.5, "upper_mark_eV": -1.3}}, "states_at_the_fermi_level_per_eV_per_atom": 0.34, "mean_states_per_eV_per_atom_in_ranges_from_the_fermi_level": {"−1.5 to 0 eV": 0.81, "−0.3 to 0 eV": 0.42, "0 to 0.3 eV": 0.33, "0 to 1.5 eV": 1.08}, "shares_at_the_fermi_level_percent": {"Ba 5d": 77, "Ge 4p": 8, "P 3p": 2, "the rest": 12}, "states_at_the_fermi_level_per_eV_per_atom_of_its_element": {"Ba 5d": 0.36, "Ge 4s": 0.006, "Ge 4p": 0.15, "P 3p": 0.063}}, "ground_state": {"method": "r²SCAN", "program": "our DFT code", "energy_above_hull_meV_per_atom": 77, "magnetic_order": "ferromagnetic", "kind_of_order_is_decided_in_this_method": false}, "notes_on_the_results": {"notes": ["Within 1.5 eV of the Fermi level the density of states, per eV and atom and averaged over about 0.1 eV, is highest (1.55) at +1.35 eV. Within 1.5 eV of the Fermi level it is lowest (0.31) at +0.20 eV.", "The remaining notes are on the crystal's structure and ground state.", "DFT often gives a metal weak moments that the real one lacks, so this one's may not be real."]}, "run_times": {"this_property": ["Our DFT code, r²SCAN single point with density of states, 4 runs (11 atoms, 245 k-points, 1,521-point k-mesh for the density of states, spin-polarised): 4.3 to 12 min each on 16 vCPUs, summing to 29 min.", "Of these, the runs added for the analysis of the shells (methods run: r²SCAN) used 3.4 vCPU-hours.", "Of these, the runs added for the analysis of the Fermi level (methods run: r²SCAN) used 4.3 vCPU-hours.", "A calculation may also rest on runs that weren't added for it."]}}